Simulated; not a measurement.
{"formula": "Ni5Pt6", "space_group": "P1", "property": "plasma frequency and Fermi velocity", "method": {"name": "r²SCAN", "program": "The DFT code and BoltzTraP2 26.3.1", "known_error": "In our tests on 28 metals, its plasma frequencies missed the measured ones by 13% in the median and were mostly too high, most of all in the magnets Fe and FeSn, at 1.7 and 2.6 times the measured."}, "notes": ["BoltzTraP2 interpolated the bands from 5511 irreducible k-points. The sums over the Fermi surface are at 300 K, without spin–orbit coupling. The plasma frequency is Drude's, unscreened. All electrons are taken to have one mean free path λ, which isn't calculated. Correlations that make electrons heavier are left out.", "These are the figures of the magnetic order that is given, and can change much with that order.", "The remaining notes are on the crystal's structure and ground state.", "r²SCAN can give a metal moments that are too large, or that the real one lacks, and can choose the wrong order."], "structure": {"cell": {"a": 4.587, "b": 5.988, "c": 6.02, "alpha": 107.52, "beta": 104.83, "gamma": 97.57}, "sites": [["Ni", "1a", 0, 0, 0], ["Ni", "1a", 0.0936, 0.8238, 0.3613], ["Ni", "1a", 0.3593, 0.2673, 0.4498], ["Ni", "1a", 0.7317, 0.5494, 0.9075], ["Ni", "1a", 0.9136, 0.1846, 0.6322], ["Pt", "1a", 0.1878, 0.6267, 0.7243], ["Pt", "1a", 0.2649, 0.4516, 0.0836], ["Pt", "1a", 0.4604, 0.099, 0.8083], ["Pt", "1a", 0.5435, 0.9146, 0.1849], ["Pt", "1a", 0.6535, 0.74, 0.5504], ["Pt", "1a", 0.8241, 0.3625, 0.2752]], "relaxed_in": "r²SCAN", "starting_structure": "a calculated one from the Alexandria database"}, "values": {"plasma_frequency_eV": 3.95, "rms_fermi_velocity_1e5_m_per_s": 3.23, "resistivity_times_mean_free_path_1e-16_ohm_m2": 13.2, "lowest_plasma_frequency_eV": 3.49, "highest_plasma_frequency_eV": 4.31, "resistivity_times_mean_free_path_along_best_axis_1e-16_ohm_m2": 12.1, "resistivity_times_mean_free_path_along_worst_axis_1e-16_ohm_m2": 15.3, "spin_polarisation_of_current_percent": 54}, "ground_state": {"method": "r²SCAN", "program": "dft", "energy_above_hull_meV_per_atom": 48, "magnetic_order": "ferromagnetic"}, "notes_on_the_results": {"notes": ["The plasma frequency is 4.31 eV at 8° from [101], 4.00 at 20° from [11−1] and 3.49 at 15° from [011], with a root mean square of 3.95.", "The resistivity times λ is 12.1 × 10⁻¹⁶ Ω m² at 13° from [101], 12.7 at 18° from [11−1] and 15.3 at 12° from [011], with a harmonic mean of 13.2.", "The mean plasma frequency is 3.47 eV for the majority spin and 1.90 eV for the minority spin, which add in squares. In these sums the two spins have 0.16 and 0.61 states per eV and atom, with root-mean-square velocities of 6.14 and 1.75 × 10⁵ m/s. With one relaxation time, the current's spin polarisation is 54%, in favour of the majority spin."]}, "run_times": {"this_property": ["r²SCAN single point with band energies, 26 runs (11 atoms, 616 k-points, spin-polarised): from 2.2 min to 5.3 min (both of those: bands at 367 k-points) on 16 vCPUs, summing to 70 min.", "BoltzTraP2, band interpolation and Boltzmann transport, 3 runs (11 atoms, 19 bands): from 13 s (246 irreducible k-points) to 42 s (1,912 irreducible k-points) on 4 vCPUs, summing to 77 s.", "BoltzTraP2, band interpolation and Boltzmann transport (11 atoms, 19 bands, 5,511 irreducible k-points): 92 s on 32 vCPUs (AMD EPYC).", "Together these used 20 vCPU-hours."]}}